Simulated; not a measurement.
{"formula": "Na3Sb", "space_group": "P6_3/mmc", "property": "a U for most anions' p and metals' d shells, and the gap", "method": {"name": "ACBN0, starting from the crystal as relaxed in r²SCAN+rVV10", "program": "Octopus 16.4; Quantum ESPRESSO 7.5", "run_in": "PBEsol+U by ACBN0", "as_run": ["Octopus calculated a U, less its J, for each shell below, from its own orbitals and occupations by ACBN0, self-consistently in PBEsol, without spin or spin–orbit coupling and with no atom moved."], "by_quantity": ["band gap: PBEsol with ACBN0's U's; with no U on a p shell"], "in_general": "ACBN0 gives most anions' p shells and most metals' filled or filling d shells a U, from their Hartree–Fock energy, self-consistently in PBEsol without spin–orbit coupling. Its orbitals aren't orthogonalised, which can change gaps by 1 eV. A magnet starts from its ground state's order, and its orbitals' states aren't searched. On 67 crystals, four magnetic, our tests missed measured gaps by 0.5 eV on average, and by up to 2.4. Octopus calculates the U's and the bands, and Quantum ESPRESSO checks the gap with the same U's. Our own scripts read the gaps from them."}, "notes": ["Octopus calculated a U, less its J, for each shell below, from its own orbitals and occupations by ACBN0, self-consistently in PBEsol, without spin or spin–orbit coupling and with no atom moved.", "The band edges were sought on the k-mesh, and at the ground state's own edges and nearest valleys.", "No p shell gets a U in this crystal, so a gap between s and p bands stays about as narrow as in plain PBEsol."], "structure": {"cell": {"a": 5.305, "c": 9.436}, "sites": [["Na", "2b", 0, 0, 0.25], ["Na", "4f", "1/3", "2/3", 0.5832], ["Sb", "2c", "1/3", "2/3", 0.25]], "relaxed_in": "r²SCAN+rVV10", "starting_structure": "a measured one from the Crystallography Open Database"}, "values": {"band_gap_by_ACBN0_in_eV": "0.43 (with no U on a p shell)", "mean_U_of_the_most_electronegative_anion's_p_shell_by_ACBN0_in_eV": null}, "notes_on_the_results": {"notes": ["Hubbard U: Sb 4d 18.28 eV. No other shell gets one. A state counts towards a U by its share on that shell, so the U is smaller, often by half, where the shell's band mixes with another.", "Band gap: those U's give 0.43 eV (Quantum ESPRESSO, which checks it, gives 0.43 eV). It is direct. In plain PBEsol, on the same structure, the gap is 0.43 eV."]}, "run_times": {"this_calculation": ["Octopus, PBEsol ACBN0 self-consistent DFT+U ground state with a second run without U (8 atoms, 32 k-points, 32×32×56 real-space grid): 4.8 min on 16 vCPUs (AMD EPYC)."]}}